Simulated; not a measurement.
{"formula": "Li2PuSbSe4", "space_group": "P2/m", "property": "band gap", "method": {"name": "HSE06, without phonons or spin–orbit coupling", "program": "dft", "known_error": "We have no test on such magnets, and in our tests on four magnetic dioxides of actinides HSE06 missed the measured gap by 0.3 eV on average."}, "notes": ["Whether the gap is direct is judged in the zone of the magnetic cell, which is twice as large as the crystal's primitive cell and folds its bands.", "Spin–orbit coupling, which is left out, splits a partly filled f shell, and may change this gap markedly.", "The remaining notes are on the crystal's structure and ground state.", "A partly filled 5f shell has several states in r²SCAN, and a calculation can end in one that is up to 0.1 eV per atom above the lowest, with another gap and another ranking of the magnetic orders.", "r²SCAN puts the filled 5f levels of plutonium too high and the empty ones too low, so the real gap may be much wider than r²SCAN's.", "r²SCAN can choose the wrong magnetic order, or give one to a crystal that really has none."], "caution": "The crystal's structure or ground state is in some doubt; see the notes after the results.", "values": {"band_gap_eV": 1.33, "gap_type": "indirect", "least_direct_gap_eV": 1.39, "band_gap_with_spin_orbit_eV": null}, "structure": {"cell": {"a": 6.92, "b": 4.127, "c": 7.143, "beta": 110.36}, "sites": [["Li", "1a", 0, 0, 0], ["Li", "1f", 0, 0.5, 0.5], ["Pu", "1e", 0.5, 0.5, 0], ["Sb", "1g", 0.5, 0, 0.5], ["Se", "2m", 0.2437, 0, 0.7432], ["Se", "2n", 0.2445, 0.5, 0.2506]], "relaxed_in": "r²SCAN", "starting_structure": "a calculated one from the Alexandria database"}, "ground_state": {"method": "r²SCAN", "program": "dft", "energy_above_hull_meV_per_atom": 12, "band_gap_eV": 0.75, "band_gap_with_spin_orbit_eV": 0.62, "magnetic_order": "antiferromagnetic"}, "notes_on_the_results": {"notes": ["HSE06 with spin–orbit coupling isn't set up here for magnets. The change that the coupling makes in r²SCAN would leave a gap of 1.20 eV, but what it does to this partly filled shell there needn't hold in HSE06.", "The remaining notes are on the crystal's structure and ground state.", "The ground state's moments on plutonium are the spins alone, without the orbital moments that spin–orbit coupling brings. The real moments on plutonium, and their order, may be quite different, or they may vanish."]}, "run_times": {"this_property": ["HSE06 single point with band energies, 2 runs (16 atoms, 3×3×3 k-mesh, bands at 7 k-points, spin-polarised): 13 to 16 min each on 16 vCPUs (Intel Xeon).", "PBEsol+U single point, 2 runs (16 atoms, 9 k-points, spin-polarised): 15 to 33 s each on 4 vCPUs (Intel Xeon).", "PBEsol+U search for the lowest filling of the orbitals (16 atoms, 9 k-points, spin-polarised, light settings): 2.0 min on 4 vCPUs (Intel Xeon).", "Together these used 7.7 vCPU-hours."]}}